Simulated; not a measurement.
{"formula": "BaCe2ZnS5", "space_group": "I4/mcm", "property": "surface energy and band edges", "of": {"face": "(1 1 2)", "terminations": ["Ce, with S at 0.45 Å beneath it as cut", "2 S, with S at 1.05 Å beneath it as cut"]}, "method": {"name": "r²SCAN on a slab", "program": "dft"}, "notes": ["The slab's two sides differ, so its energy and stress are their means, and any pair of numbers is in the order of the terminations.", "The slab is bare and stoichiometric. A learned potential (PET-OMat) chose its cut and starting positions, from which r²SCAN relaxed it, with its middle held.", "The remaining notes are on the crystal's structure and ground state.", "r²SCAN leaves the 4f electron of trivalent Ce at the Fermi level, which can make an insulator a metal. A partly filled 4f shell has several states in r²SCAN, and a calculation can end in one that is up to 0.1 eV per atom above the lowest.", "Beside the open 4f shell of trivalent Ce, Eu or Yb, the gap in r²SCAN usually opens at the 4f levels, and was 4 to 8 times too narrow in our tests on five oxides.", "r²SCAN can choose the wrong magnetic order, or give one to a crystal that really has none."], "caution": "Some of these results are doubtful; see the notes after them.", "values": {"mean_surface_energy_J_per_m2": null, "ionisation_energy_eV": null, "electron_affinity_eV": null}, "structure": {"cell": {"a": 7.925, "c": 13.652}, "sites": [["Ba", "4a", 0, 0, 0.25], ["Ce", "8h", 0.1625, 0.6625, 0], ["Zn", "4b", 0, 0.5, 0.25], ["S", "4c", 0, 0, 0], ["S", "16l", 0.15, 0.65, 0.3643]], "relaxed_in": "r²SCAN", "starting_structure": "a measured one from the Crystallography Open Database", "slab": {"atoms": 90, "thickness_A": 21.7, "surface_cell": {"a": 8.83, "b": 11.21, "gamma": 90.2}}}, "ground_state": {"method": "r²SCAN", "program": "dft", "energy_above_hull_meV_per_atom": 3, "magnetic_order": "ferromagnetic", "kind_of_order_is_decided_in_this_method": false}, "notes_on_the_results": {"notes": ["Those differ slightly, which adds to the error of any difference between the runs, and can by itself fail a check.", "The slab, or the cell that it's set against, may not have kept the crystal's state of spins and orbitals, since the slab has under a quarter of that cell's gap. So its figures are unreliable, and none is given as a value.", "The cut breaks 9.1 Ce–S (2.80 to 3.13 Å), 8.1 Ba–S (3.40 to 3.41 Å) and 3.0 Zn–S (2.29 Å) bonds per nm², besides 1.0 Ce–Ce (3.64 Å) contacts, for the two new faces together.", "The remaining notes are on the crystal's structure and ground state.", "The magnetic order is undecided, since the lowest states are too close to rank with confidence.", "The gap depends on the order: in r²SCAN and on the same k-points, another state, with opposed spins and no net moment, has a gap that is 0.16 eV wider.", "A distortion to a lower symmetry strains the crystal by up to 0.3% and shifts atoms by up to 0.05 Å, which is averaged out in the structure that is given."], "on_the_method": {"known_error": "None applies, since it gives no value."}}, "run_times": {"this_property": ["The learned potential PET-OMat, first guess at the structure, which DFT may not use (18 atoms): 12 s on 4 vCPUs (AMD EPYC).", "The learned potential PET-OMat, screening and relaxations of candidate slabs, 3 runs (at most 96 atoms): from 53 s (1 face) to 2.9 min (12 faces) on 16 vCPUs, summing to 5.4 min.", "r²SCAN relaxation in a fixed cell, with its SCF unconverged (72 atoms, 6 k-points, spin-polarised, cell with vacuum): 25 min on 16 vCPUs (AMD EPYC).", "r²SCAN relaxation in a fixed cell, unfinished (72 atoms, 6 k-points, spin-polarised, cell with vacuum): 5.0 h on 32 vCPUs (Intel Xeon).", "r²SCAN single point, 15 runs (spin-polarised): from 26 s (36 atoms, 40 k-points) to 18 min (90 atoms, 12 k-points, cell with vacuum) on 16 vCPUs (AMD EPYC), summing to 1.7 h.", "r²SCAN single point, 2 runs (90 atoms, 35 k-points, spin-polarised, cell with vacuum): 11 to 20 min each on 32 vCPUs (AMD EPYC).", "r²SCAN single point, 2 runs (18 atoms, spin-polarised): 1.7 min (80 k-points) and 9.3 min (490 k-points) on 16 vCPUs.", "r²SCAN relaxation in a fixed cell, 6 runs (spin-polarised, cell with vacuum): from 6.5 min (54 atoms, 6 k-points, 7 steps) to 15 min (108 atoms, 6 k-points, 7 steps) on 16 vCPUs (AMD EPYC), summing to 56 min.", "r²SCAN relaxation in a fixed cell (90 atoms, 20 k-points, spin-polarised, cell with vacuum, 5 steps): 15 min on 32 vCPUs (Intel Xeon).", "r²SCAN single point with band energies, 2 runs (bands at 17 k-points, spin-polarised, cell with vacuum): 11 min (108 atoms, 8 k-points) and 21 min (90 atoms, 12 k-points) on 16 vCPUs (AMD EPYC).", "r²SCAN single point with band energies (90 atoms, 35 k-points, bands at 17 k-points, spin-polarised, cell with vacuum): 13 min on 32 vCPUs (AMD EPYC).", "HSE06 single point (18 atoms, 16 k-points, spin-polarised): 18 min on 16 vCPUs (AMD EPYC).", "r²SCAN single point with band energies, 2 runs (18 atoms, bands at 1 k-point, spin-polarised): 85 s (16 k-points) and 2.7 min (48 k-points) on 4 vCPUs (AMD EPYC).", "HSE06 single point, with its SCF unconverged, 6 runs (spin-polarised, cell with vacuum): from 15 min (54 atoms, 6 k-points) to 1.8 h (72 atoms, 4 k-points) on 32 vCPUs, summing to 4.4 h.", "Together these used 398 vCPU-hours.", "These runs were for 5 cuts of its faces together."]}}